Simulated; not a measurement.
{"fragment": "Ti(CH3NCH2)(N(CH3)2)2Cp", "formula": "TiC11H22N3", "abbreviations": {"Cp": "cyclopentadienyl, C5H5"}, "face": "C54-TiSi₂(131)", "about": "Part of a network of reactions for the thermal atomic layer deposition of TiSi2 on itself. The slab was cut from the crystal at rev-vdW-DF2's lattice (a = 4.805, b = 8.267, c = 8.541 Å), and is 7.5 Å thick, with its lowest 50% of atoms held and Si and Ti outermost. In rev-vdW-DF2 its surface energy is 10% above that of the lowest face that was tried, (111), at chemical potentials midway between those of the film's equilibria with its two neighbouring solids. In rev-vdW-DF2's tests of this slab with Cl, CO and an adatom, a finer k-mesh than the energies' moved an energy of adsorption by up to 0.01 eV (0.8%), a wider cell (where the site was the same) by 0.008 eV (0.5%), and more held layers by 0.01 eV (0.7%), where the percentages are of those energies' mean size. By rev-vdW-DF2's static energies this ending would take up more Si even at the film's Si-poor limit, so a lone fragment here binds to a face that would probably be partly covered. The film is taken to be this form of the crystal, though it may grow in another, or be amorphous.", "method": "Plane-wave PAW DFT. rev-vdW-DF2 made the structures and vibrations, from starts that learned potentials proposed, and r²SCAN+rVV10, optB88-vdW and RPBE are single points on those structures. optB88-vdW is close kin to rev-vdW-DF2, so their agreement shows little, and RPBE has no dispersion, so it binds large fragments too weakly. A star marks what is adsorbed. Each fragment is alone in its cell on a clean face, where a film that grows is crowded and rough. Energies are electronic, with no zero-point energy unless they say so. The slab is Ti40Si80, with its lowest 60 atoms held, in a cell of 1.84 nm² by 27.5 Å, with a dipole correction. Its k-mesh is 2×2 shifted for structures and 3×3 for energies, which are extrapolated from a Gaussian smearing of 0.2 eV. Each energy had a search for lower electronic states. rev-vdW-DF2's also tested for a magnet, and the other methods have spin only where it found one. Free molecules and solids were relaxed in rev-vdW-DF2 too, in cells and meshes of their own, and each method has one cutoff for them and the slab. Atoms count as bonded within 1.22 times the sum of their covalent radii plus 0.1 Å, and hollows of different stacking aren't told apart. Wavenumbers are with the slab held still, so by the reduced mass the stretch of a bond to one of its atoms is too low, by up to about half where that atom is much the lighter.", "search": "The learned potential PET-MAD relaxed 112 starts, which were made by docking it at random sites. It then tried 96 changes to the lowest. Another learned potential relaxed 144 more starts. DFT relaxed 4 of the proposed structures.", "known_errors": ["Against 9 binding energies of H, O and small molecules on Ru, Rh and Ir, derived from measurements, the mean absolute error was 0.33 eV (29% of the mean size) in rev-vdW-DF2, 0.49 (43%) in r²SCAN+rVV10, 0.33 (29%) in optB88-vdW and 0.29 (25%) in RPBE. In rev-vdW-DF2, all of them were too strong. RPBE's error is mostly that of NH₃ and two alkanes, which it binds too weakly or not at all. In rev-vdW-DF2, 7 differences between them of over 0.2 eV (0.61 on average) were 25% off, and 100% had the right sign. So rev-vdW-DF2 missed our pass mark (0.2 eV and 25%, with differences under 50% off and 85% right in sign). Trends between faces are barely tested. No measured case had a halogen, a precursor or a large ligand, or was on Mo or a compound.", "In all 26 whole reactions that were checked against tabulated enthalpies (of metal halides, carbonyls and RuO₄), all four methods put the way from the gaseous precursor to the film too far uphill, by a mean 1.6 to 1.9 eV a molecule (47% to 57% of the mean size). Their spread doesn't show this error, and how it's shared among the steps is unknown.", "A random 75 early fragments were searched again, about three times as hard and from another seed. In rev-vdW-DF2 that found a state over 0.1 eV lower (3% of a mean formation energy) in 6 of them, by at most 0.8 eV. The larger ones among them had had about 50 to 65 starts on PET-MAD, where later ones have 112."], "first_starts_that_became_something_else_on_PET-MAD": {"Ti(CH3NCH2)(N(CH3)2)(Cp)* + N(CH3)2*": 18, "Ti(N(CH3)2)2(Cp)* + CH3NCH2*": 13, "Ti(CH3NCH2)(N(CH3)2)2* + (Cp)*": 6, "Ti(cyclo[CCHCHCHCH])(CH3NCH2)(N(CH3)2)2* + H*": 1, "others": 1}, "formation_energy_eV": {"reaction": "Ti(solid) + 11 CH4(g) + 3 NH3(g) → Ti(CH3NCH2)(N(CH3)2)2(Cp)* + 15.5 H2(g)", "rev-vdW-DF2": 7.07, "r²SCAN+rVV10": 8.31, "optB88-vdW": 6.74, "RPBE": 12.36, "range": "5.62 eV, 65% of their mean size (1.57 eV without RPBE)", "signs": "agree"}, "in_rev-vdW-DF2": {"bonded": "Ti to 2 Si and 2 Ti; C to 1 Si; N to 1 Ti (×2); C to 1 Ti (×5)", "bonds_to_the_slab_Å": {"Ti1–Si(s)": [2.58, 2.67], "Ti1–Ti(s)": [3.15, 3.16], "C2–Si(s)": [1.93], "N5–Ti(s)": [2.27], "N14–Ti(s)": [2.05], "C28–Ti(s)": [2.44], "C30–Ti(s)": [2.45], "C32–Ti(s)": [2.41], "C34–Ti(s)": [2.37], "C36–Ti(s)": [2.41]}, "own_bonds_Å": {"Ti1–N5": 2.15, "C2–N5": 1.48, "N5–C6": 1.47, "Ti1–N14": 2.24, "C10–N14": 1.47, "N14–C15": 1.47, "Ti1–N23": 2.0, "C19–N23": 1.45, "N23–C24": 1.45, "C28–C30": 1.42, "C30–C32": 1.41, "C32–C34": 1.43, "C28–C36": 1.42, "C34–C36": 1.43}, "bader_charge_e": -1.13, "bader_charges_e": {"Ti1": 1.64, "C2": -0.32, "N5": -1.13, "C6": 0.31, "C10": 0.3, "N14": -1.17, "C15": 0.28, "C19": 0.34, "N23": -1.08, "C24": 0.33, "C28": -0.14, "C30": -0.12, "C32": -0.14, "C34": -0.28, "C36": -0.15}, "work_function_eV": {"clean": 4.37, "with_it": 3.74}, "d_band_centre_of_the_bonded_atoms_when_clean_eV": 1.04, "largest_move_of_a_slab_atom_Å": 0.51, "poses_and_their_eV_above_it_on_the_structures_mesh": [["Ti to 2 Si and 2 Ti; C to 1 Si; N to 1 Ti (×2); C to 1 Ti (×5)", 0.0], ["Ti to 2 Si and 3 Ti; C to 1 Si; N to 1 Ti (×3); C to 1 Ti; H to 1 Ti", 0.48], ["Ti to 2 Si and 3 Ti; C to 1 Si; N to 1 Ti (×3)", 0.5]], "structure_Å": "Ti1 0.00 0.00 1.93; C2 3.04 -0.47 1.69; H3 2.57 -1.47 1.75; H4 3.75 -0.39 2.53; N5 2.04 0.63 1.73; C6 2.55 1.64 2.68; H7 3.59 1.91 2.42; H8 1.96 2.55 2.63; H9 2.54 1.25 3.72; C10 -1.13 -2.85 2.78; H11 -0.92 -2.62 3.85; H12 -1.93 -3.61 2.75; H13 -0.22 -3.28 2.33; N14 -1.54 -1.63 2.07; C15 -2.68 -1.03 2.78; H16 -2.44 -0.83 3.84; H17 -3.55 -1.72 2.76; H18 -3.00 -0.10 2.29; C19 -0.49 0.33 5.04; H20 -1.31 0.99 4.74; H21 0.20 0.92 5.69; H22 -0.92 -0.47 5.68; N23 0.22 -0.23 3.90; C24 1.26 -1.13 4.37; H25 2.07 -0.59 4.90; H26 0.86 -1.87 5.09; H27 1.71 -1.70 3.55; C28 -2.34 3.96 2.25; H29 -3.34 4.36 2.14; C30 -1.13 4.71 2.22; H31 -1.06 5.78 2.06; C32 -0.06 3.84 2.49; H33 0.98 4.15 2.58; C34 -0.59 2.53 2.69; H35 -0.02 1.75 3.20; C36 -2.01 2.62 2.57; H37 -2.73 1.83 2.74; Si(s) -0.99 0.54 -0.49; Ti(s) 1.72 1.19 -0.44; Ti(s) -1.69 -1.89 0.05; Si(s) 0.80 -1.21 -0.21; Si(s) 3.88 -0.43 -0.05; Ti(s) -1.02 3.06 0.42"}, "notes_on_the_results": {"doubts": ["It is 0.48 eV higher in rev-vdW-DF2 in the lowest pose found with no bond past the usual limit."]}, "run_times": ["a search for a fragment's poses with the learned potential PET-MAD (157 atoms): 2,333 s on 16 vCPUs (AMD EPYC).", "relaxations with a learned potential, and not DFT (157 atoms): 46 s on one shared H100.", "rev-vdW-DF2 relaxation of a slab, 5 runs (120 to 157 atoms): 102 to 1,052 s each on 16 vCPUs (AMD EPYC, Intel Xeon).", "rev-vdW-DF2 single point on a slab, with a search for lower electronic states, 3 runs (120 to 157 atoms): 76 to 1,254 s each on 16 vCPUs (AMD EPYC, Intel Xeon).", "r²SCAN+rVV10 single point on a slab, with a search for lower electronic states, 2 runs (120 to 157 atoms): 217 to 1,208 s each on 16 vCPUs (AMD EPYC, Intel Xeon).", "optB88-vdW single point on a slab, with a search for lower electronic states, 2 runs (120 to 157 atoms): 114 to 125 s each on 16 vCPUs (AMD EPYC).", "RPBE single point on a slab, with a search for lower electronic states, 2 runs (120 to 157 atoms): 78 to 221 s each on 16 vCPUs (AMD EPYC, Intel Xeon).", "rev-vdW-DF2 force constants of an adsorbate by finite differences in the DFT code, 7 runs (157 atoms): 766 to 3,536 s each on 16 vCPUs (AMD EPYC, Intel Xeon)."]}